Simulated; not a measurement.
{"formula": "In2Se3", "space_group": "P-3m1", "property": "core-level binding energy in X-ray photoemission", "of": {"line": "In 3d5/2"}, "method": {"name": "HSE06 without the valence electrons' spin–orbit coupling, with a core electron taken out of one atom in a supercell of 45 atoms, and the valence electrons relaxed (ΔSCF)", "program": "dft", "known_error": "In our tests without moments, this calculation in HSE06 put 15 measured lines of elements past Ti too low by 0.4 to 2.8 eV, so only differences between one element's crystals should be set against measurements."}, "notes": ["The hole leaves the supercell charged. The DFT code adds 0.22 eV for its periodic images, with the electrons' permittivity of 7.1 to 9.7 that it gives in r²SCAN.", "Counted from the valence band's top, an energy tells as much of that top as of the atom's charge, and a spectrum that is counted from the Fermi level would lie higher.", "The energies are the calculation's own, with no measured line to set their scale. In the supercell, the DFT code's search for a lower state of the electrons was off. Satellites, vibrations and surfaces are left out.", "The remaining notes are on the crystal's structure and ground state.", "A real form can lie above another if it is made at high pressure or temperature. DFT can also misrank two forms, as r²SCAN puts rutile above anatase, and hcp Co above bcc."], "caution": "The crystal's structure or ground state is in some doubt; see the notes after the results.", "values": {"binding_energy_from_the_valence_band_top_eV": 441.11, "counted_from": "the valence band's top"}, "structure": {"cell": {"a": 3.955, "c": 9.547}, "sites": [["In", "2d", "1/3", "2/3", 0.1947], ["Se", "1a", 0, 0, 0], ["Se", "2d", "1/3", "2/3", 0.6661]], "relaxed_in": "r²SCAN+rVV10", "starting_structure": "a calculated one from the Materials Project"}, "ground_state": {"method": "r²SCAN+rVV10", "program": "dft", "energy_above_hull_meV_per_atom": 20, "magnetic_order": "none"}, "notes_on_the_results": {"notes": ["The same calculation in plain r²SCAN gives 443.70 eV. Part of that difference is the core's own, and alike in all of the element's crystals.", "The remaining notes are on the crystal's structure and ground state.", "The crystal lies 20 meV per atom above another structure of this formula, one built by analogy with a form of In₂S₃, in space group I4_1/amd.", "In r²SCAN+rVV10, a gap as narrow as this crystal's is often half the real one, or less."]}, "run_times": {"this_property": ["HSE06 single point (5 atoms, 81 k-points): 11 s on 16 vCPUs (AMD EPYC).", "r²SCAN DFPT permittivity and Born charges with their ground state (5 atoms, 243 k-points, 243-point k-mesh for the density and further k-points of its own for the field's response): 25 s on 16 vCPUs (AMD EPYC).", "pydefect, image-charge correction: 2 s on 4 vCPUs (AMD EPYC).", "HSE06 ΔSCF core-level binding energy from a ground state and a spin-polarised core-hole run (45 atoms, 9 k-points): 15 min on 32 vCPUs (AMD EPYC).", "r²SCAN+rVV10 single point (5 atoms, 81 k-points): 6 s on 4 vCPUs (AMD EPYC).", "r²SCAN single point (5 atoms, 81 k-points): 6 s on 4 vCPUs (AMD EPYC).", "r²SCAN ΔSCF core-level binding energy from a ground state and a spin-polarised core-hole run (45 atoms, 9 k-points): 76 s on 16 vCPUs (AMD EPYC).", "Together these used 8.7 vCPU-hours."]}}